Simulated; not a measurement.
{"formula": "Ca5SnSe6", "space_group": "C2/m", "property": "lattice thermal conductivity", "of": {"temperature_K": 600}, "method": {"name": "the phonons' Boltzmann equation with three-phonon, four-phonon and isotope scattering, and wave-like tunnelling between branches, on forces from r²SCAN+rVV10", "program": "The DFT code, phono3py 4.13 and FourPhonon 1.3, with our own scripts for the force constants", "known_error": "In our test of r²SCAN near 300 K on 44 crystals that are bonded in three dimensions, it lay typically 13% above single crystals' measured values and 50% above polycrystals', and one in ten was off by a factor of 2."}, "notes": ["The crystal is taken as perfectly ordered, and any mixing of its elements on one kind of site, as in a solid solution, would usually lower the conductivity, and greatly if their masses differ widely.", "The conductivity is a mean over directions, for the perfect lattice as it is at 0 K, whether or not that survives to this temperature.", "The force constants were fitted to the forces in 118 randomly displaced supercells, with Born charges found by perturbation theory with r²SCAN.", "The strongest bonds set the cubic forces' share, which says little of a loosely held atom.", "The carriers' medians are weighted by the heat that each mode carries, and that of the free path needn't be the product of the other two. These medians follow whichever modes still carry the heat, so more scattering can raise them.", "Branches are counted from the lowest at each wavevector.", "The phonons' mesh has 810 wavevectors, and a listed mode's share of the heat is that of all its equivalent wavevectors together. The modes nearest Γ also stand for the longer waves that the mesh misses, so their shares, and those of the lowest frequencies, depend on the mesh. The four-phonon rates are sampled at random, so the lifetime and share of a mode that is scattered mostly that way can be far off.", "Tunnelling between branches is in the conductivity, and is left out of the shares of the heat and of the medians.", "This cell is nearly made up of copies of a smaller one, whose branches it folds together, so tunnelling's share isn't settled. In our test, on structures that a learned potential relaxed and with its forces, practically pure MgO, Si and AlN in cells of 16 to 64 atoms got 11 to 25% less conductivity than in their own cells, and up to 22% of it counted as tunnelling, against under 1%.", "An element's sites are numbered in the order in which the structure lists them.", "Wavevectors q are in the reciprocal axes of the conventional cell. After ≡ comes the shortest equivalent one.", "The values leave out spin–orbit coupling.", "The remaining notes are on the crystal's structure and ground state.", "The gap in r²SCAN+rVV10 is typically 20 to 30% too narrow, by our tests."], "structure": {"cell": {"a": 7.272, "b": 12.596, "c": 7.268, "beta": 109.49}, "sites": [["Ca", "2a", 0, 0, 0], ["Ca", "4g", 0, 0.3353, 0], ["Ca", "4h", 0, 0.1672, 0.5], ["Sn", "2d", 0, 0.5, 0.5], ["Se", "4i", 0.2464, 0, 0.7521], ["Se", "8j", 0.2471, 0.1687, 0.2476]], "relaxed_in": "r²SCAN+rVV10", "starting_structure": "a calculated one from the Alexandria database"}, "values": {"conductivity_W_per_m_K": 2.2, "conductivity_by_axis_W_per_m_K": {"a": 2.3, "b": 2.2, "c": 2.3}, "principal_conductivities_W_per_m_K": [2.2, 2.2, 2.3], "isotopically_pure_conductivity_W_per_m_K": 2.3, "conductivity_in_100_nm_grains_W_per_m_K": 1.7, "conductivity_by_axis_within_one_100_nm_grain_W_per_m_K": {"a": 1.8, "b": 1.6, "c": 1.8}, "frequency_below_which_heat_is_carried_in_100_nm_grains_cm-1": {"50%": 56, "90%": 138}, "percent_of_heat_by_the_lowest_three_branches_in_100_nm_grains": 60, "lattice_thermal_diffusivity_mm2_per_s": 1.4, "isochoric_heat_capacity_MJ_per_m3_K": 1.57, "heat_carriers": {"median_free_path_nm": 22, "median_speed_km_per_s": 2.3, "median_lifetime_ps": 8.1, "percent_of_heat_capacity_that_carries_half_the_heat": 1.0}, "frequency_below_which_heat_is_carried_cm-1": {"50%": 47, "90%": 132}, "percent_of_heat_by_frequency_cm-1": {"0 to 20": 15, "20 to 40": 27, "40 to 60": 23, "60 to 80": 6, "80 to 100": 5, "100 to 120": 8, "120 to 140": 8, "140 to 160": 2, "over 160": 5}, "percent_of_heat_by_branch": {"1": 43, "2": 15, "3": 13, "4": 1, "5": 1, "6": 1, "7 to 36": 27}, "modes_that_carry_the_most_heat": [{"branch": 1, "at": "q = (0, 1/5, 0)", "equivalent_wavevectors": 2, "frequency_cm-1": 13, "speed_km_per_s": 2.4, "lifetime_ps": 210, "percent_of_heat": 4.0}, {"branch": 1, "at": "q = (1/9, 0, −1/9)", "equivalent_wavevectors": 2, "frequency_cm-1": 15, "speed_km_per_s": 2.3, "lifetime_ps": 150, "percent_of_heat": 2.6}, {"branch": 1, "at": "q = (0, 1/5, 1/9)", "equivalent_wavevectors": 4, "frequency_cm-1": 19, "speed_km_per_s": 2.5, "lifetime_ps": 75, "percent_of_heat": 2.5}, {"branch": 2, "at": "q = (1/9, 0, −1/9)", "equivalent_wavevectors": 2, "frequency_cm-1": 15, "speed_km_per_s": 2.4, "lifetime_ps": 120, "percent_of_heat": 2.3}, {"branch": 1, "at": "q = (1/9, 1/5, 0)", "equivalent_wavevectors": 4, "frequency_cm-1": 19, "speed_km_per_s": 2.5, "lifetime_ps": 70, "percent_of_heat": 2.3}, {"branch": 1, "at": "q = (1/9, 1/5, 1/9)", "equivalent_wavevectors": 4, "frequency_cm-1": 24, "speed_km_per_s": 2.3, "lifetime_ps": 75, "percent_of_heat": 1.8}, {"branch": 3, "at": "q = (0, 0, 1/9)", "equivalent_wavevectors": 2, "frequency_cm-1": 24, "speed_km_per_s": 4.5, "lifetime_ps": 24, "percent_of_heat": 1.5}, {"branch": 3, "at": "q = (1/9, 0, 0)", "equivalent_wavevectors": 2, "frequency_cm-1": 24, "speed_km_per_s": 4.5, "lifetime_ps": 23, "percent_of_heat": 1.4}], "heat_capacity_weighted_anharmonic_linewidth_percent_of_frequency": 3.7, "that_linewidth_without_four_phonon_scattering_percent": 2.1, "cubic_forces_at_classical_thermal_displacements_percent_of_harmonic": 28, "four_phonon_percent_of_heat_carrying_phonons_scattering": 20, "tunnelling_percent_of_conductivity": null}, "ground_state": {"method": "r²SCAN+rVV10", "program": "dft", "energy_above_hull_meV_per_atom": 26, "magnetic_order": "none"}, "notes_on_the_results": {"notes": ["The direction of the lowest principal value lies 35° from the normal to b and c.", "The conductivity would be 26% higher without four-phonon scattering, and unchanged in the relaxation-time approximation.", "Our own correction for the longest sound waves, which phono3py's mesh samples poorly, gives 9% of the conductivity.", "The grains' walls are taken to scatter every phonon. The conductivity in grains includes 0.38 W/(m K) of tunnelling, which was calculated again with the walls' scattering added to the modes' widths. The values by axis within one grain include tunnelling.", "Tunnelling isn't calculated again for the mean values without four-phonon scattering and with one isotope of each element, but is held at 0.38 W/(m K).", "By the fitted force constants, the lowest optical mode at Γ is 79 cm⁻¹, with 78% of its kinetic energy on Sn, 12% on Se and 11% on Ca; and the lowest mode of the waves that double the cell, at the zone-boundary point q = (1, 0, 0) ≡ (0, 1, 0), is 59 cm⁻¹, with 47% of its kinetic energy on Se (35% on Se1 and 12% on Se2), 40% on Sn and 13% on Ca. A mode can be low because its atoms are heavy, so these shares needn't show which atom is held most loosely.", "A separate calculation of its harmonic spectrum, by frozen waves, found no imaginary mode at its own wavevectors."]}, "run_times": {"this_property": ["Drawing of randomly displaced supercells: 2 s on 4 vCPUs (AMD EPYC).", "r²SCAN+rVV10 single point, 122 runs: from 8 s (36 atoms, 2×2×2 k-mesh) to 40 s (60 atoms, 12 k-points) on 16 vCPUs, summing to 36 min.", "r²SCAN DFPT permittivity and Born charges with their ground state (12 atoms, 60 k-points, further k-points of its own for the field's response): 27 s on 16 vCPUs (AMD EPYC).", "phono3py and FourPhonon, phonon Boltzmann transport with three-phonon scattering and randomly sampled four-phonon processes, after a fit of force constants to given forces (12 atoms, 810 three-phonon q-points): 6.4 min on 16 vCPUs (AMD EPYC).", "Together these used 11 vCPU-hours."]}}